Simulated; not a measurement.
{"formula": "TlSbSiSe4", "space_group": "P2_1/m", "property": "electric field gradients and quadrupole couplings", "method": {"name": "r²SCAN+rVV10", "program": "dft", "known_error": "In our tests on 74 crystals, 83 quadrupole couplings of various elements lay typically 10% from the measured ones, and within 25% four times in five, though small ones can be far off."}, "notes": ["The gradients are for atoms at rest. Vzz is the tensor's principal value of largest size. A coupling is the size of eQVzz/h, for the isotope's tabulated quadrupole moment Q (Stone, IAEA, INDC(NDS)-0833, 2021). A site's number counts its element's sites in the structure's order.", "Spin–orbit coupling is left out, which can move the gradients at and beside Tl and Sb. In our tests it moved some heavy elements' by next to nothing, and Bi's in Bi₂Se₃ by over half.", "We haven't compared a gradient at Tl with measurement, so the known error doesn't cover it.", "The remaining notes are on the crystal's structure and ground state.", "The gap in r²SCAN+rVV10 is typically 20 to 30% too narrow, by our tests."], "caution": "Some of these results are doubtful; see the notes after them.", "values": {"sites": {"Tl": {"Vzz_1e21_V_per_m2": 6.35, "asymmetry": 0.52}, "Sb": {"Vzz_1e21_V_per_m2": -9.0, "asymmetry": 0.9, "Vzz_axis": "at 34° to its shortest bond (to Se)", "isotope": "121Sb", "quadrupole_coupling_size_MHz": 118, "highest_NQR_line_MHz": 31.8}, "Si": {"Vzz_1e21_V_per_m2": -1.58, "asymmetry": 0.3}, "Se1": {"Vzz_1e21_V_per_m2": 22.3, "asymmetry": 0.71}, "Se2": {"Vzz_1e21_V_per_m2": -26.7, "asymmetry": 0.3}, "Se3": {"Vzz_1e21_V_per_m2": -19.6, "asymmetry": 0.59}}}, "structure": {"cell": {"a": 6.692, "b": 6.918, "c": 8.846, "beta": 108.93}, "sites": [["Tl", "2e", 0.2484, 0.25, 0.0604], ["Sb", "2e", 0.2359, 0.25, 0.5184], ["Si", "2e", 0.7776, 0.25, 0.6852], ["Se", "2e", 0.577, 0.25, 0.8421], ["Se", "2e", 0.5746, 0.25, 0.4205], ["Se", "4f", -0.0015, 0.0076, 0.2723]], "relaxed_in": "r²SCAN+rVV10", "starting_structure": "a calculated one from the Alexandria database"}, "ground_state": {"method": "r²SCAN+rVV10", "program": "dft", "energy_above_hull_meV_per_atom": 35, "magnetic_order": "none"}, "notes_on_the_results": {"notes": ["By Löwdin's projections, Sb's p orbital along the axis of Vzz holds 0.83 electrons, and the two across it 0.77 each on average. These counts move charge from anions to cations, so they compare only between sites with like neighbours, and to about 0.03 electron. In our tests an imbalance of under 0.2 electron followed the gradient poorly.", "Where the asymmetry is near 1, Vzz's sign and axis say little."]}, "run_times": {"this_property": ["r²SCAN+rVV10 single point with electric field gradients (14 atoms, 96 k-points): 15 s on 16 vCPUs (Intel Xeon).", "r²SCAN+rVV10 single point (14 atoms, 96 k-points): 23 s on 16 vCPUs (Intel Xeon).", "Together these used 10 vCPU-minutes."]}}